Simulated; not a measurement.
{"film": "amorphous Nb₂O₅", "guest": "V", "charge": "+5", "method": "Plane-wave PAW DFT in our DFT code, at Γ, in fixed periodic cells with one added atom of the guest. Many starts were proposed by a learned potential, and r²SCAN found every structure here, with a cutoff of 330 eV, coarse grids and a held total spin. Energies are single points at those structures, with a free spin and the program's search for lower electronic states, in r²SCAN, r²SCAN+rVV10 and PBEsol at 570 eV, and in HSE06 and DD-PBE0 at 510 eV. (The cutoffs are smooth, and the program's warnings quote their upper ends, 10% higher.) Another method may prefer another site, spin or path than r²SCAN's. DD-PBE0 is PBE0 with 1/ε∞ of exact exchange, here 0.21. A full shell with a wide gap was tested for a magnetic state only in r²SCAN. There is no spin–orbit coupling, and no thermal or zero-point term. A cell's highest filled and lowest empty Kohn–Sham levels are given where they lie at the guest, shifted for its images, which can put them outside the gap.", "cells": "The film is modelled by 6 periodic cells, with no surface, which were chosen from 8 for a low energy and a wide gap. First the learned potential PET-MAD-S 1.6 quenched them from the melt at a median rate of about 60 K/ps, with springs to keep hot anions from pairing. r²SCAN, in an earlier build of our DFT code, then aged each by keeping whichever of over 100 local disturbances lowered it, and r²SCAN+rVV10 relaxed it to zero stress. This record uses 2 of them.", "check_against_measurements": "This film and charge haven't been checked. In the method's main check, which it missed, singly charged ions' barriers in SiO₂ and As₂Se₃ were about a quarter too low. Six looser comparisons were from 56% too low to 31% too high, and four disputed or doubtful measurements were missed by factors of 2 to 9.", "known_errors": "Cells' barriers scatter by a median 21% of their mean. A missed chain leaves a barrier too high, and a missed site too low. Searched twice as hard from another seed, 11 barriers under 2.8 eV moved by a mean of 7% (37% at worst). Higher ones are usually too high: 11 moved by a mean of 12% (39% at worst), mostly downwards. The RPA, at r²SCAN's structures, differed from 113 full shells' barriers by a mean of 4%, and VASP's r²SCAN from 14 barriers by 1%. In cells four times as large, 9 barriers at charge +1 moved by a mean of 1.4%, and 3 other saddles weren't found again. Real films have rarer and deeper traps, and other defects, than a few small cells do.", "film_alone": {"atoms_in_a_cell": {"Nb": 30, "O": 75}, "density_g_per_cm3": 4.68, "r²SCAN_permittivity_at_Γ_as_a_median_of_three_cells": {"static": 28.26, "optical": 4.8}, "gap_at_Γ_eV": {"r²SCAN": 3.12, "r²SCAN+rVV10": 3.12, "PBEsol": 2.72, "HSE06": 4.12, "DD-PBE0": 4.53}}, "definitions": "A cell's barrier is the highest top on the lowest chain of hops found that takes the guest from its lowest site to a site at least 10 Å away, and counts from the lowest site. The search, in r²SCAN, pulled the guest from the low sites in many directions, ran elastic bands between some of them, converged the saddles that mattered, and relaxed to both sides of each. The other methods were run only at the first site and r²SCAN's one or two highest tops, so they can miss their own highest. It's that atom's own barrier, with no field and no other defect. The charge is the whole cell's, and the barrier has no correction for its images. The film's strain energy is that of its atoms as they stand, with the guest taken away, over the untouched film. Its lasting change compares the last site with the first, each emptied and relaxed. Two of the film's atoms count as bonded up to 0.33 Å over their covalent radii's sum, unless both are Si, Ge, B or P and they share two or more N, O or C neighbours. A bond is listed as broken or made only if their distance also changes by over 0.5 Å, and a metal's contacts with metals, Si or Ge aren't listed.", "this_charge's_mean_energy_over_the_stablest_at_mid-gap_eV": {"r²SCAN": 0.0, "HSE06": 0.0}, "mean_barrier_eV": {"r²SCAN": 4.23, "r²SCAN+rVV10": 4.24, "PBEsol": 4.12, "HSE06": 4.37, "DD-PBE0": 4.28}, "methods_spread_percent_of_r²SCAN's": 6, "methods_agree_on_the_cells'_order": true, "rates": {"about": "log₁₀ of the rate a second of such a move, from each method's mean barrier, with an assumed prefactor of 10¹³ a second, no field, and the film and the charge unchanged. An error of 0.2 eV is 1.5 powers of ten at 400 °C.", "100 °C": {"r²SCAN": -44.1, "r²SCAN+rVV10": -44.3, "PBEsol": -42.6, "HSE06": -46.0, "DD-PBE0": -44.8, "r²SCAN's_slowest_and_fastest_cells": [-55.8, -32.5]}, "400 °C": {"r²SCAN": -18.7, "r²SCAN+rVV10": -18.7, "PBEsol": -17.8, "HSE06": -19.7, "DD-PBE0": -19.0, "r²SCAN's_slowest_and_fastest_cells": [-25.1, -12.2]}}, "by_cell": {"cell 1": {"search": "8 paths that a learned potential proposed, 469 pulls and 19 bands met 469 sites and 39 converged saddles, in 33,459 force calls, of which the last 9,343 gained little or nothing.", "barrier_eV": {"r²SCAN": 5.09, "r²SCAN+rVV10": 5.15, "PBEsol": 5.03, "HSE06": 5.03, "DD-PBE0": 4.95}, "r²SCAN": {"lowest_site": {"film's_bonds_changed": {"broken": {"Nb–O": 20}, "made": {"Nb–O": 21}}, "neighbours_Å": "O 1.64, O 1.69, O 1.74, O 1.83, O 2.71", "guest's_Bader_charge_e": 2.32, "cell's_moment_μB": 0, "film's_strain_energy_eV": 10.36, "atoms_within_3.6_Å_of_the_guest_xyz": "O -1.37 -0.82 0.37; O -0.51 1.41 -0.77; O 0.64 0.36 1.58; O 0.90 -0.76 -1.40; O 2.61 0.73 -0.13; O 1.83 -2.00 1.20; O -0.78 -2.96 -1.21; Nb 2.39 -0.35 2.28; O -2.29 0.40 2.56; O -1.88 2.73 1.24; Nb 3.00 -0.44 -1.85; Nb -0.93 2.38 -2.47; O -1.56 0.67 -3.13; Nb 0.62 -2.57 -2.42; Nb 2.44 2.55 -0.68"}, "highest_top": {"distance_from_the_lowest_site_Å": 8.0, "film's_bonds_changed_since_then": {"broken": {"Nb–O": 19}, "made": {"Nb–O": 15}}, "neighbours_Å": "O 1.69, O 1.73, O 1.78, O 1.87, O 2.19", "guest's_Bader_charge_e": 2.32, "cell's_moment_μB": 0, "lowest_empty_level": {"over_the_film's_valence_edge_eV": 1.08, "share_on_the_guest": 0.72}, "film's_strain_energy_eV": 12.27, "atoms_within_3.6_Å_of_the_guest_xyz": "O -0.30 1.41 0.88; O -0.01 -0.17 -1.72; O 1.75 -0.26 0.15; O 0.19 -1.82 0.37; O -2.11 0.38 -0.41; O 1.29 1.99 -1.53; O -1.87 -1.16 1.82; Nb 1.72 -1.46 -1.82; Nb 1.65 -1.65 1.81; Nb -1.96 2.32 0.06; O 0.98 -0.37 2.87; O -1.80 -2.57 -0.71; O -1.22 2.59 -1.77; O 2.23 2.32 1.13; Nb -0.11 1.30 -3.19; Nb -1.30 -3.05 1.02"}, "hops": [{"top_eV": 4.1, "top_is": "the highest point of a pull or a band, as no saddle converged", "neighbours_at_the_top_Å": "O 1.64, O 1.65, O 1.91, O 1.92, O 2.40, O 2.78", "next_site_eV": 1.46, "neighbours_there_Å": "O 1.64, O 1.71, O 1.80, O 1.91, O 2.22, O 2.42", "guest_moves_Å": 0.7, "film's_largest_move_Å": 1.7}, {"top_eV": 3.95, "top_is": "the highest point of a pull or a band, as no saddle converged", "neighbours_at_the_top_Å": "O 1.61, O 1.73, O 1.78, O 1.99, O 2.69", "next_site_eV": 1.37, "neighbours_there_Å": "O 1.66, O 1.69, O 1.75, O 1.77", "guest_moves_Å": 1.6, "film's_largest_move_Å": 1.7, "lesser_sites_passed": 1}, {"top_eV": 4.91, "top_is": "the highest point of a pull or a band, as no saddle converged", "neighbours_at_the_top_Å": "O 1.58, O 1.85, O 1.98, O 2.05, O 2.22, O 2.77", "next_site_eV": 2.39, "neighbours_there_Å": "O 1.61, O 1.73, O 1.76, O 1.77", "guest_moves_Å": 3.6, "film's_largest_move_Å": 2.7, "lesser_sites_passed": 2}, {"top_eV": 3.84, "neighbours_at_the_top_Å": "O 1.66, O 1.71, O 1.73, O 1.98, O 2.37, O 2.78", "next_site_eV": 0.81, "neighbours_there_Å": "O 1.65, O 1.69, O 1.70, O 1.81", "guest_moves_Å": 2.3, "film's_largest_move_Å": 1.8, "lesser_sites_passed": 5}, {"top_eV": 5.09, "top_is": "the highest point of a pull or a band, as no saddle converged", "neighbours_at_the_top_Å": "O 1.69, O 1.73, O 1.78, O 1.87, O 2.19", "next_site_eV": 3.05, "neighbours_there_Å": "O 1.73, O 1.76, O 1.76, O 1.94, O 1.95, O 2.17", "guest_moves_Å": 3.1, "film's_largest_move_Å": 1.4, "lesser_sites_passed": 1}, {"top_eV": 4.68, "neighbours_at_the_top_Å": "O 1.65, O 1.74, O 1.75, O 2.00, O 2.13, O 2.37", "next_site_eV": 3.93, "neighbours_there_Å": "O 1.68, O 1.72, O 1.73, O 1.93, O 1.98", "guest_moves_Å": 1.9, "film's_largest_move_Å": 0.8, "lesser_sites_passed": 1}], "film's_bonds_changed_at_the_end": {"broken": {"Nb–O": 15}, "made": {"Nb–O": 14}}, "lasting_change_in_the_film_eV": -0.98}}, "cell 2": {"search": "4 paths that a learned potential proposed, 439 pulls and 10 bands met 397 sites and 43 converged saddles, in 26,953 force calls, of which the last 5,608 gained little or nothing. It had gone on from a lower site that was found after it first ended.", "barrier_eV": {"r²SCAN": 3.37, "r²SCAN+rVV10": 3.33, "PBEsol": 3.21, "HSE06": 3.7, "DD-PBE0": 3.61}, "r²SCAN": {"lowest_site": {"film's_bonds_changed": {"broken": {"Nb–O": 11}, "made": {"Nb–O": 12}}, "neighbours_Å": "O 1.69, O 1.71, O 1.74, O 1.76", "guest's_Bader_charge_e": 2.32, "cell's_moment_μB": 0, "lowest_empty_level": {"over_the_film's_valence_edge_eV": 2.17, "share_on_the_guest": 0.56}, "film's_strain_energy_eV": 10.94, "atoms_within_3.6_Å_of_the_guest_xyz": "O 0.36 -1.09 1.24; O -0.31 1.54 0.66; O 1.50 0.08 -0.87; O -1.45 -0.85 -0.50; O 0.01 -2.65 -1.28; Nb -1.02 -2.88 0.27; O -1.12 0.01 -2.86; O 2.01 0.61 2.66; O 3.01 -1.23 1.04; Nb -1.38 -1.85 -2.56; Nb 1.92 -1.14 2.64; Nb 3.45 0.09 -0.49; Nb 0.32 3.40 0.82"}, "highest_top": {"distance_from_the_lowest_site_Å": 6.3, "film's_bonds_changed_since_then": {"broken": {"Nb–O": 22}, "made": {"Nb–O": 20}}, "neighbours_Å": "O 1.69, O 1.85, O 1.87, O 1.93, O 1.97, O 2.16", "guest's_Bader_charge_e": 2.36, "cell's_moment_μB": 0, "lowest_empty_level": {"over_the_film's_valence_edge_eV": 1.61, "share_on_the_guest": 0.7}, "film's_strain_energy_eV": 12.79, "atoms_within_3.6_Å_of_the_guest_xyz": "O 0.64 -0.08 1.56; O -0.12 -0.94 -1.59; O 0.15 1.69 -0.77; O 1.88 0.00 -0.44; O -0.87 -1.63 0.70; O -2.13 0.33 0.13; Nb 2.29 1.65 -1.10; Nb 0.30 -2.02 2.31; Nb -2.73 -1.80 0.25; O 1.28 -3.02 0.53; Nb -1.52 2.97 -0.79; O -1.04 3.05 1.19; Nb 0.32 -0.64 -3.36"}, "hops": [{"top_eV": 2.39, "neighbours_at_the_top_Å": "O 1.70, O 1.76, O 1.78, O 1.94, O 2.03, O 2.41", "next_site_eV": 1.48, "neighbours_there_Å": "O 1.67, O 1.69, O 1.77, O 1.80, O 2.75", "guest_moves_Å": 3.2, "film's_largest_move_Å": 1.6, "lesser_sites_passed": 9}, {"top_eV": 2.29, "neighbours_at_the_top_Å": "O 1.68, O 1.71, O 1.74, O 2.08, O 2.16", "next_site_eV": 0.88, "neighbours_there_Å": "O 1.66, O 1.70, O 1.72, O 1.76", "guest_moves_Å": 1.4, "film's_largest_move_Å": 2.1, "lesser_sites_passed": 1}, {"top_eV": 3.37, "top_is": "the highest point of a pull or a band, as no saddle converged", "neighbours_at_the_top_Å": "O 1.69, O 1.85, O 1.87, O 1.93, O 1.97, O 2.16", "next_site_eV": 1.28, "neighbours_there_Å": "O 1.68, O 1.70, O 1.74, O 1.76, O 2.62", "guest_moves_Å": 3.0, "film's_largest_move_Å": 2.9, "lesser_sites_passed": 4}, {"top_eV": 3.13, "top_is": "the highest point of a pull or a band, as no saddle converged", "neighbours_at_the_top_Å": "O 1.67, O 1.71, O 1.75, O 2.00, O 2.32, O 2.76", "next_site_eV": 1.63, "neighbours_there_Å": "O 1.64, O 1.80, O 1.93, O 1.94, O 1.99, O 2.14", "guest_moves_Å": 2.0, "film's_largest_move_Å": 1.4, "lesser_sites_passed": 4}, {"top_eV": 2.69, "neighbours_at_the_top_Å": "O 1.85, O 1.87, O 1.90, O 1.92, O 1.93, O 2.01, O 2.39", "next_site_eV": 0.41, "neighbours_there_Å": "O 1.62, O 1.75, O 1.84, O 1.93, O 2.02", "guest_moves_Å": 2.7, "film's_largest_move_Å": 2.5, "lesser_sites_passed": 4}, {"top_eV": 1.53, "neighbours_at_the_top_Å": "O 1.68, O 1.70, O 1.83, O 1.92, O 2.07", "next_site_eV": 1.52, "neighbours_there_Å": "O 1.69, O 1.70, O 1.81, O 1.91, O 2.09", "guest_moves_Å": 1.1, "film's_largest_move_Å": 0.7}], "film's_bonds_changed_at_the_end": {"broken": {"Nb–O": 26}, "made": {"Nb–O": 25}}, "lasting_change_in_the_film_eV": -0.89}}}, "doubts": ["Some of these results are doubtful; see the notes after them."], "notes_on_the_results": {"doubts": ["The highest top in cell 1 is the highest point of a pull or a band, as no saddle converged, so it's rough, and more often too high than too low.", "In cell 1 the guest leaves the film damaged, so a lower way probably exists, which may be a collective one.", "The highest top in cell 2 is the highest point of a pull or a band, as no saddle converged, so it's rough, and more often too high than too low."]}, "run_times": ["further relaxations at one charge, in r²SCAN at the searches' cutoff, in our DFT code, 2 runs (106 atoms): 186 to 192 s each on one H100.", "a stretch of the search for hops, in r²SCAN at the searches' cutoff, in our DFT code, 7 runs (106 atoms): 359 to 1,569 s each on one H100.", "searches for saddles and their ends with a learned potential, and not DFT, 6 runs (106 atoms): 394 to 663 s each on one shared H100.", "saddles from proposed paths, in r²SCAN at the searches' cutoff, in our DFT code, 2 runs (106 atoms): 104 to 259 s each on one H100.", "single points in r²SCAN, with the search for lower states, in our DFT code, 9 runs (105 to 106 atoms): 154 to 1,442 s each on 8 vCPUs (AMD EPYC 9755).", "single points in r²SCAN, then r²SCAN+rVV10, then PBEsol, with the search for lower states, in our DFT code, 5 runs (106 atoms): 141 to 359 s each on 8 vCPUs (AMD EPYC 9755).", "single points in HSE06, then DD-PBE0, with the search for lower states, in our DFT code, 5 runs (106 atoms): 16 to 20 s each on one H100.", "relaxations of the film with the guest taken out, in r²SCAN at the searches' cutoff, in our DFT code, 3 runs (105 atoms): 641 to 753 s each on 4 vCPUs (AMD EPYC 9755)."]}